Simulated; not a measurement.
{"formula": "CaMnSnO4", "space_group": "Imma", "property": "relaxed structure and formation energy", "method": {"name": "r²SCAN+U (U = 1.7 eV on Mn)", "program": "dft", "known_error": "On oxides and halides with a U in our tests, it missed measured formation enthalpies by 0.03 eV per atom and volumes by 1% on average. Its competing phases and elements may have used any of our builds. Put on one zero, their energies agreed within 0.13 meV per atom in nine of ten, but about one magnetic run in fifty ended in another state."}, "notes": ["A learned potential took the relaxation's first steps, and DFT finished it. No distortion of lower symmetry was looked for, except any that an order of spins or orbitals brings, so the crystal may be unstable against one.", "The values with spin–orbit coupling rest on a further run, with no atom moved and the spins started along c. All the others leave it out.", "The hull is built from a list of measured and predicted phases of these elements, in the same method. Most of those were relaxed by a learned potential and then loosely by DFT, which in a few left the potential's cell as it was.", "The energies of the metals with a U, and of O₂, F₂ and Cl₂, each have a shift that is fitted to measured formation enthalpies.", "A label such as O1 counts that element's sites, in the structure's order.", "The formation energy is relative to fcc Ca, Mn's fitted energy, grey Sn and O₂'s fitted energy.", "Our list of phases has no other structure of this formula, so none was compared.", "Its gap is called direct or indirect in the zone of the magnetic cell, which is twice as large as the crystal's primitive cell and folds its bands.", "In our tests on oxides of divalent Mn or Ni, the gap in r²SCAN with a U was mostly too narrow, by up to 1.8 eV.", "r²SCAN+U can choose the wrong magnetic order, or give one to a crystal that really has none."], "structure": {"cell": {"a": 6.379, "b": 6.423, "c": 9.354}, "sites": [["Ca", "4e", 0, 0.25, 0.613], ["Mn", "4a", 0, 0, 0], ["Sn", "4c", 0.25, 0.25, 0.25], ["O", "8h", 0, 0.0333, 0.2446], ["O", "8i", 0.2288, 0.25, 0.0323]], "relaxed_in": "r²SCAN+U (U = 1.7 eV on Mn)", "before_relaxation": {"source": "a calculated one from the Alexandria database", "space_group": "Imma", "cell": {"a": 6.474, "b": 6.528, "c": 9.391}, "sites": [["Ca", "4e", 0, 0.25, 0.6129], ["Mn", "4a", 0, 0, 0], ["Sn", "4c", 0.25, 0.25, 0.25], ["O", "8h", 0, 0.0328, 0.2454], ["O", "8i", 0.2278, 0.25, 0.0302]]}}, "values": {"formation_energy_eV_per_atom": -2.36, "energy_above_hull_meV_per_atom": 52, "band_gap_eV": 1.07, "gap_is_direct": true, "least_direct_gap_eV": 1.07, "density_g_per_cm3": 4.81, "volume_Å3_per_atom": 13.69, "magnetic_order": "antiferromagnetic", "kind_of_order_is_decided_in_this_method": true, "net_moment_μB_per_formula_unit": 0.0, "formation_energy_with_spin_orbit_eV_per_atom": -2.357, "band_gap_with_spin_orbit_eV": 1.07, "dimensions_of_bonding": 3, "is_polar": false, "nearest_neighbours_Å": {"Sn–O": 2.04, "Mn–O": 2.19, "Ca–O": 2.2}, "neighbours": {"Ca": "4 O (2 at 2.20 and 2 at 2.26 Å) [CaO₄ tetrahedron, angles 104 to 111°]", "Mn": "6 O (4 at 2.19 and 2 at 2.30 Å) [MnO₆ octahedron, angles 78 to 102°]", "Sn": "6 O (2 at 2.04 and 4 at 2.12 Å) [SnO₆ octahedron, angles 82 to 98°]", "O1": "2 Sn at 2.12 Å, 1 Ca at 2.26 Å and 1 Mn at 2.30 Å", "O2": "1 Sn at 2.04 Å, 2 Mn at 2.19 Å and 1 Ca at 2.20 Å"}, "shortest_distances_of_other_pairs_Å": {"Sn–Sn": 3.19, "Mn–Mn": 3.21, "Mn–Sn": 3.25, "Ca–Mn": 3.72, "Ca–Sn": 3.75, "Ca–Ca": 3.84}, "lowest_mixture_of_other_formulas": [{"formula": "CaSnO3", "space_group": "Pnma", "share_of_atoms": 0.714, "formation_energy_eV_per_atom": -2.589, "structure_is_from": "the Materials Project"}, {"formula": "MnO", "space_group": "Fm-3m", "share_of_atoms": 0.286, "formation_energy_eV_per_atom": -1.97, "structure_is_from": "the Materials Project"}], "energy_above_that_mixture_meV_per_atom": 52}, "notes_on_the_results": {"notes": ["Through its 4 O, Ca shares corners with 6 Mn and 6 Sn. Through its 6 O, Mn shares edges with 2 Mn and 4 Sn, and corners with 6 Ca. Through its 6 O, Sn shares edges with 4 Mn and 2 Sn, and corners with 6 Ca.", "The relaxed crystal is itself among the listed phases, one from Alexandria.", "Occupations of the d shells' natural orbitals, out of 1 for each spin, with U = 1.7 eV on Mn: Mn, majority 1.00 × 2, 0.99 × 3 and minority 0.10, 0.08, 0.03, 0.02 × 2."]}, "run_times": {"relaxation_and_ground_state": ["The learned potential PET-OMat, first guess at the structure, which DFT may not use (14 atoms): 10 s on 4 vCPUs (AMD EPYC).", "r²SCAN+U single point, 3 runs (14 atoms, spin-polarised): from 11 s (48 k-points) to 19 s (5×5×5 k-mesh, light settings) on 4 vCPUs (AMD EPYC), summing to 47 s.", "r²SCAN+U single point, 10 runs (spin-polarised): from 6 s (14 atoms, 5×5×5 k-mesh, light settings) to 20 s (28 atoms, 64 k-points, light settings) on 16 vCPUs (AMD EPYC), summing to 2.2 min.", "r²SCAN+U relaxation, 2 runs (spin-polarised): 14 s (14 atoms, 5×5×5 k-mesh, 5 steps) and 27 s (28 atoms, 100 k-points, 6 steps) on 16 vCPUs (AMD EPYC).", "r²SCAN+U single point with band energies, 3 runs (28 atoms, spin-polarised): from 13 s (3×3×3 k-mesh, bands at 13 k-points) to 40 s (100 k-points, bands at 66 k-points) on 16 vCPUs (AMD EPYC), summing to 71 s.", "r²SCAN+U+SOC single point with band energies (28 atoms, 3×3×3 k-mesh, bands at 13 k-points): 2.2 min on 16 vCPUs (AMD EPYC).", "Together these used 1.7 vCPU-hours."]}}